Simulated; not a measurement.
{"formula": "SrZnGaAl2", "space_group": "I4mm", "property": "electric field gradients and quadrupole couplings", "method": {"name": "r²SCAN", "program": "dft", "known_error": "In our tests on 74 crystals, 83 quadrupole couplings of various elements lay typically 10% from the measured ones, and within 25% four times in five, though small ones can be far off."}, "notes": ["The gradients are for atoms at rest. Vzz is the tensor's principal value of largest size. A coupling is the size of eQVzz/h, for the isotope's tabulated quadrupole moment Q (Stone, IAEA, INDC(NDS)-0833, 2021)."], "caution": "Some of these results are doubtful; see the notes after them.", "values": {"sites": {"Sr": {"Vzz_1e21_V_per_m2": 2.24, "asymmetry": 0.0, "isotope": "87Sr", "quadrupole_coupling_size_MHz": 16.5, "highest_NQR_line_MHz": 2.76}, "Zn": {"Vzz_1e21_V_per_m2": -2.0, "asymmetry": 0.0, "isotope": "67Zn", "quadrupole_coupling_size_MHz": 5.89, "highest_NQR_line_MHz": 1.77}, "Ga": {"Vzz_1e21_V_per_m2": -2.59, "asymmetry": 0.0, "isotope": "69Ga", "quadrupole_coupling_size_MHz": 10.7, "highest_NQR_line_MHz": 5.35}, "Al": {"Vzz_1e21_V_per_m2": -1.77, "asymmetry": 0.13, "Vzz_axis": "along c", "isotope": "27Al", "quadrupole_coupling_size_MHz": 6.29, "highest_NQR_line_MHz": 1.88}}}, "structure": {"cell": {"a": 4.245, "c": 11.366}, "sites": [["Sr", "2a", 0, 0, 0], ["Zn", "2a", 0, 0, 0.3854], ["Ga", "2a", 0, 0, 0.6101], ["Al", "4b", 0, 0.5, 0.2511]], "relaxed_in": "r²SCAN", "starting_structure": "a calculated one from the Open Quantum Materials Database"}, "ground_state": {"method": "r²SCAN", "program": "dft", "energy_above_hull_meV_per_atom": 0, "magnetic_order": "none"}, "notes_on_the_results": {"notes": ["By Löwdin's projections, Al's p orbital along the axis of Vzz holds 0.89 electrons, and the two across it 0.71 each on average. These counts move charge from anions to cations, so they compare only between sites with like neighbours, and to about 0.03 electron. In our tests an imbalance of under 0.2 electron followed the gradient poorly.", "At Sr, Zn and Ga, a coarser mesh of k-points may change the gradient by up to a quarter, or by 0.04 × 10²¹ V/m² where it is small."]}, "run_times": {"this_property": ["r²SCAN single point with electric field gradients, 2 runs (5 atoms): 22 s (1,944 k-points) and 34 s (4,000 k-points) on 4 vCPUs (AMD EPYC).", "r²SCAN single point (5 atoms, 864 k-points): 14 s on 4 vCPUs (AMD EPYC).", "Together these used 4.7 vCPU-minutes."]}}